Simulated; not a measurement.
{"formula": "BaSrInWO6", "space_group": "C2/c", "property": "magnetic ordering temperature, exchange couplings and magnons", "method": {"name": "r²SCAN+U (U = 3 eV on W) fit to collinear orders' energies, with a classical Monte Carlo", "program": "The DFT code and UppASD 6.0.2", "known_error": "On oxides and fluorides with a U it was mostly too low, and came within a quarter of the measured ordering temperature for 7 of 9 in our first test but only 1 of 11 in a second, where it gave 0.1 to 2 times the measured one, and it was far too high for a ferromagnetic iodide."}, "notes": ["These values belong to the calculated collinear order, which may well not be the real one, and another order would have others.", "The couplings are from the energies of collinear orders, with the relaxed crystal held. 16 runs were made, in cells of up to 40 atoms. The k-meshes have 16 to 36 points.", "The Curie–Weiss temperature is much rougher than an ordering temperature, and can have the wrong sign where couplings compete.", "A coupling's neighbours are the number of such pairs that an atom of its first site has, on average.", "With the same couplings, quantum spins S would have mean-field and Curie–Weiss temperatures (S + 1)/S times as large as these classical ones.", "With a U the couplings and magnons may still be too strong. Classical spins order too low, which can hide that in the temperature.", "The values leave out spin–orbit coupling.", "The remaining notes are on the crystal's structure and ground state.", "The gap in r²SCAN+U may be too narrow, but a U on Mo or W can also open a gap in a crystal that is really a metal.", "The magnetic orders were compared without spin–orbit coupling, which is strong on W, and can change which is lowest.", "r²SCAN+U can choose the wrong magnetic order, or give one to a crystal that really has none.", "A U can give moments to a compound with one d electron that really has none, as it does the metal SrVO₃, and VO₂, whose ions really pair."], "caution": "Some of these results are doubtful; see the notes after them.", "values": {"neel_temperature_K": null, "mean_field_temperature_K": null, "curie_weiss_temperature_K": -4.0, "model_keeps_the_order": null, "magnon_bandwidth_meV": null, "mean_spins_with_what_they_induce_μB": {"W": 1.0}, "chief_couplings": [{"pair": "W–W", "distance_Å": 5.79, "neighbours": 2, "spins": "parallel", "J_meV": 0.1}, {"pair": "W–W", "distance_Å": 5.79, "neighbours": 4, "spins": "opposed", "J_meV": 0.05}, {"pair": "W–W", "distance_Å": 5.83, "neighbours": 2, "spins": "opposed", "J_meV": -0.39}, {"pair": "W–W", "distance_Å": 5.83, "neighbours": 2, "spins": "opposed", "J_meV": -0.33}]}, "structure": {"cell": {"a": 8.242, "b": 8.125, "c": 8.25, "beta": 90.02}, "sites": [["Ba", "4e", 0, 0.5062, 0.25], ["Sr", "4e", 0, 0.0084, 0.25], ["In", "4c", 0.25, 0.25, 0], ["W", "4d", 0.25, 0.25, 0.5], ["O", "8f", 0.008, 0.2249, 0.5339], ["O", "8f", 0.2151, 0.2422, 0.2578], ["O", "8f", 0.2324, 0.4841, 0.4989]], "relaxed_in": "r²SCAN+U (U = 3 eV on W)", "starting_structure": "a calculated one from the Alexandria database"}, "ground_state": {"method": "r²SCAN+U", "program": "dft", "energy_above_hull_meV_per_atom": 41, "magnetic_order": "antiferromagnetic"}, "notes_on_the_results": {"notes": ["They are fitted to E = −Σ J e·e over pairs of unit vectors, so a positive J favours parallel spins. There are 7 couplings, out to 8.2 Å, which take in those of longer bonds. Of the couplings, 3 are too small to tell from none, and taken as none. The fit has no separate term for one bond within that reach, at 8.24 Å, so its coupling is either missing or taken in by others. The fit misses the energies by 0.04 meV per spin, where those energies span 1.7 meV per spin. So large a misfit could hide weak couplings that matter, so the results are rough.", "All of one atom's couplings add up to: W +1.42 meV. In such a sum each counts as positive where it favours this order. In the model, parallel spins lie 1.2 meV per spin above this order, with the structure held.", "Cooled in UppASD, the model ends in another collinear order, 0.02 meV per spin below this order. That gain is 2.9% of the cooled state's energy. In that state the W–W pairs at 5.79 Å that are opposed in this order have a mean cosine of +1.00, and the W–W pairs at 5.79 Å that are parallel in this order have a mean cosine of −1.00. The gain is under twice what the fit misses its own energies by, so it doesn't show which state is really lower.", "In a classical Monte Carlo (UppASD) the cooled state orders at 3.1 K, against 5.7 K in mean field. Since that state isn't the collinear order that was calculated, neither of its temperatures is given as a value. In one direction its order has next to no stiffness, since its layers or chains are hardly coupled or since couplings cancel, and a lone layer or chain of such spins never quite orders. So the Monte Carlo's figure is only an estimate: the temperature at which the order spreads across the finite sample that was simulated, or across one of its layers. Whether and where the real crystal orders would depend on its anisotropy and on quantum fluctuations, which are left out.", "The remaining notes are on the crystal's structure and ground state.", "The crystal's relaxation began in space group P-1 with 20 atoms in the primitive cell, and ended within 0.03 Å of the higher symmetry of space group C2/c."]}, "run_times": {"this_property": ["r²SCAN+U single point, 16 runs (spin-polarised): from 10 s (20 atoms, 36 k-points) to 36 s (40 atoms, 3×3×3 k-mesh) on 16 vCPUs (AMD EPYC), summing to 6.0 min.", "UppASD, classical Heisenberg Monte Carlo temperature scan with the model's ground state (2 spins and 10 couplings per cell, supercells of some thousands of spins): 30 s on 16 vCPUs (AMD EPYC).", "Together these used 1.7 vCPU-hours."]}}